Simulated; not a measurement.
{"film": "amorphous La₂Hf₂O₇", "guest": "Tl", "method": "Plane-wave PAW DFT in our DFT code, at Γ, in fixed periodic cells with one added atom of the guest. Many starts were proposed by a learned potential, and r²SCAN found every structure here, with a cutoff of 330 eV, coarse grids and a held total spin. Energies are single points at those structures, with a free spin and the program's search for lower electronic states, in r²SCAN, r²SCAN+rVV10 and PBEsol at 570 eV, and in HSE06 and DD-PBE0 at 510 eV. (The cutoffs are smooth, and the program's warnings quote their upper ends, 10% higher.) Another method may prefer another site, spin or path than r²SCAN's. DD-PBE0 is PBE0 with 1/ε∞ of exact exchange, here 0.24. A full shell with a wide gap was tested for a magnetic state only in r²SCAN. There is no spin–orbit coupling, and no thermal or zero-point term. A cell's highest filled and lowest empty Kohn–Sham levels are given where they lie at the guest, shifted for its images, which can put them outside the gap.", "cells": "The film is modelled by 6 periodic cells, with no surface, which were chosen from 8 for a low energy and a wide gap. First the learned potential PET-MAD-S 1.6 quenched them from the melt at a median rate of about 80 K/ps, with springs to keep hot anions from pairing. r²SCAN, in an earlier build of our DFT code, then aged each by keeping whichever of over 100 local disturbances lowered it, and r²SCAN+rVV10 relaxed it to zero stress. This record uses 2 of them.", "check_against_measurements": "We found no measured energy of solution or charge level to check these against. Ten ions' bonds in silica, two silicate glasses and As₂Se₃ were a mean of 3.7% from those in X-ray absorption, and mostly too long, which missed our mark of 3%. The measured ions have compensating charges nearby, which these lack, and six are in a glass of another composition.", "known_errors": "Cells scatter by a median 0.14 eV, and in 10 trials another seed's first search moved the stablest energy by a mean of 0.15 eV (each about 6% of a typical one), and at worst by 0.65 eV. In cells four times as large, 9 energies at charge +1 moved by a mean of 0.02 eV (about 1%), 16 at +2 by 0.10 eV (2%), and 10 at higher charges by 0.25 eV (5%), and at worst by 0.53 eV. About a tenth of charged sites have a potential that is centred away from the guest, and can be further off. VASP's r²SCAN, at the same structures, differed from 21 energies of solution by a mean of 0.04 eV (1.5%). A search twice as hard found a site over 0.1 eV lower for 16 of 81 charges, and ended that much higher for 3. Real films have rarer and deeper sites, and other defects, than a few small cells do, and their density may differ.", "film_alone": {"atoms_in_a_cell": {"Hf": 20, "La": 20, "O": 70}, "density_g_per_cm3": 7.73, "r²SCAN_permittivity_at_Γ_as_a_median_of_three_cells": {"static": 21.91, "optical": 4.13}, "gap_at_Γ_eV": {"r²SCAN": 4.1, "r²SCAN+rVV10": 4.03, "PBEsol": 3.6, "HSE06": 5.19, "DD-PBE0": 5.84}}, "definitions": "An energy of solution is that of moving one atom from its own crystal (hcp Tl, relaxed in each semilocal method on a dense mesh), or from the vacuum, to the lowest site found in a cell. Any electrons go to or from the middle of that method's gap. A real contact sets another Fermi level, and each eV higher adds the charge × 1 eV, so a negative energy needn't mean that the metal dissolves. A charge is the whole cell's, and needn't be the guest's oxidation state. Its images are corrected by Kumagai and Oba's scheme. Charges from 0 to +3 were tried. A learned potential relaxed over 100 starts in a cell, in its voids and its bonds, and at each charge r²SCAN relaxed the lowest few and some others. In cell 1 r²SCAN also started from low sites found there for In, Cd and Sb. In cell 2 r²SCAN also started from low sites found there for Cd, Ag and Ca. The guest replaces no atom, so a slow reaction with the film could end lower. A charge has values only if r²SCAN leaves no loose electron, hole or spin in the film in at least half of the cells, though the film's own bonds may take up or give a pair of electrons. A level under 0 or over the gap lies in a band. Two of the film's atoms count as bonded up to 0.33 Å over their covalent radii's sum, unless both are Si, Ge, B or P and they share two or more N, O or C neighbours. A bond is listed as broken or made only if their distance also changes by over 0.5 Å, and a metal's contacts with metals, Si or Ge aren't listed.", "stablest_charge_at_mid-gap": {"r²SCAN": "+1", "r²SCAN+rVV10": "+1", "PBEsol": "+1", "HSE06": "+1", "DD-PBE0": "+1"}, "its_mean_energy_of_solution_eV": {"from_its_crystal": {"r²SCAN": 0.82, "r²SCAN+rVV10": 0.5, "PBEsol": 0.78}, "from_the_free_atom": {"r²SCAN": -1.26, "r²SCAN+rVV10": -1.85, "PBEsol": -1.61, "HSE06": -0.95, "DD-PBE0": -0.98}}, "references'_moments_μB": {"the_free_atom": 1.0}, "mean_charge_levels_over_the_valence_edge_eV": {"r²SCAN": {"+3/+1": 0.89, "+1/0": 3.45}, "r²SCAN+rVV10": {"+3/+1": 0.88, "+1/0": 3.42}, "PBEsol": {"+3/+1": 0.79, "+1/0": 3.18}, "HSE06": {"+3/+1": 1.69, "+1/0": 4.2}, "DD-PBE0": {"+3/+1": 2.02, "+1/0": 4.53}}, "methods_agree_on": {"the_stablest_charge": true, "the_sign_from_its_crystal": true, "the_sign_from_the_free_atom": true}, "by_charge": {"0": {"mean_from_its_crystal_eV": {"r²SCAN": 2.22, "r²SCAN+rVV10": 1.9, "PBEsol": 2.15}, "mean_from_the_free_atom_eV": {"r²SCAN": 0.14, "r²SCAN+rVV10": -0.45, "PBEsol": -0.23, "HSE06": 0.65, "DD-PBE0": 0.63}, "r²SCAN_lowest_sites": {"cell 1": {"from_its_crystal_eV": 2.19, "film's_bonds_changed": {"broken": {"Hf–O": 1, "La–O": 8}, "made": {"Hf–O": 1, "La–O": 8}}, "neighbours_Å": "O 2.37, Hf 3.01, La 3.30", "guest's_Bader_charge_e": 0.11, "cell's_moment_μB": 1.0, "guest's_Hirshfeld_moment_μB": 0.41, "highest_filled_level": {"over_the_film's_valence_edge_eV": 2.49, "share_on_the_guest": 0.44}, "lowest_empty_level": {"over_the_film's_valence_edge_eV": 3.56, "share_on_the_guest": 0.37}, "atoms_within_3.6_Å_of_the_guest_xyz": "O -2.26 -0.36 -0.63; O 1.38 2.26 0.79; Hf 2.80 1.11 0.03; O 2.89 -0.86 0.28; La -2.61 -0.83 1.80; O 0.32 -2.52 2.09; La 0.50 -1.69 -2.80; O -1.31 -2.69 -1.50; O -1.90 1.30 2.49; O -1.91 2.75 -0.59"}, "cell 2": {"from_its_crystal_eV": 2.24, "film's_bonds_changed": {"broken": {"Hf–O": 2, "La–O": 14}, "made": {"Hf–O": 1, "La–O": 15}}, "neighbours_Å": "O 2.52, La 3.34, La 3.40", "guest's_Bader_charge_e": 0.2, "cell's_moment_μB": 1.0, "guest's_Hirshfeld_moment_μB": 0.35, "atoms_within_3.6_Å_of_the_guest_xyz": "O -0.09 2.49 0.35; O 2.46 1.20 0.14; O -2.15 1.45 -1.24; O -1.98 1.19 2.08; O 2.45 -1.43 1.26; O 1.03 0.95 2.78; O 0.25 -3.28 -0.17; Hf 1.59 2.46 1.53; Hf -2.16 2.45 0.59; Hf -1.16 1.00 -2.95; La 1.07 -2.13 -2.34; La -1.69 -2.65 1.29; O 0.56 -2.28 2.65; O -3.30 -1.22 0.56"}}}, "+1": {"mean_from_its_crystal_eV": {"r²SCAN": 0.82, "r²SCAN+rVV10": 0.5, "PBEsol": 0.78}, "mean_from_the_free_atom_eV": {"r²SCAN": -1.26, "r²SCAN+rVV10": -1.85, "PBEsol": -1.61, "HSE06": -0.95, "DD-PBE0": -0.98}, "r²SCAN_lowest_sites": {"cell 1": {"from_its_crystal_eV": 0.73, "charge_correction_in_that_eV": 0.05, "film's_bonds_changed": {"broken": {"Hf–O": 1, "La–O": 8}, "made": {"Hf–O": 1, "La–O": 6}}, "neighbours_Å": "O 2.42, O 2.61, O 2.68, La 3.19", "guest's_Bader_charge_e": 0.64, "cell's_moment_μB": 0, "highest_filled_level": {"over_the_film's_valence_edge_eV": 0.15, "share_on_the_guest": 0.29}, "atoms_within_3.6_Å_of_the_guest_xyz": "O 0.42 2.20 -0.93; O -2.06 0.38 -1.56; O -1.86 1.62 1.04; O 1.15 0.92 2.31; O 2.75 0.44 -0.23; O -2.17 -1.53 0.90; Hf -3.10 0.07 0.05; La 0.56 -2.96 -1.06; Hf 2.77 -0.08 1.75; La 0.55 3.06 1.43; Hf 2.39 2.08 -1.42"}, "cell 2": {"from_its_crystal_eV": 0.91, "charge_correction_in_that_eV": 0.01, "film's_bonds_changed": {"broken": {"Hf–O": 2, "La–O": 12}, "made": {"Hf–O": 1, "La–O": 12}}, "neighbours_Å": "O 2.48, O 2.60, La 3.34, La 3.53", "guest's_Bader_charge_e": 0.66, "cell's_moment_μB": 0, "atoms_within_3.6_Å_of_the_guest_xyz": "O 0.02 2.48 -0.09; O -1.74 1.08 1.60; O 1.07 0.91 2.32; O 2.56 1.22 -0.29; O -2.03 1.43 -1.62; O 2.54 -1.41 0.92; Hf 1.70 2.48 1.12; Hf -2.05 2.47 0.23; O 0.63 -2.20 2.29; O 0.29 -3.26 -0.50; La -1.66 -2.75 0.92; O -3.19 -1.24 0.18; O 0.64 0.24 -3.46; La 1.16 -2.12 -2.57"}}}, "+2": {"mean_from_its_crystal_eV": {"r²SCAN": 2.48, "r²SCAN+rVV10": 2.12, "PBEsol": 2.38}, "mean_from_the_free_atom_eV": {"r²SCAN": 0.4, "r²SCAN+rVV10": -0.23, "PBEsol": 0.0, "HSE06": 0.57, "DD-PBE0": 0.54}, "r²SCAN_lowest_sites": {"cell 1": {"from_its_crystal_eV": 2.32, "charge_correction_in_that_eV": 0.26, "film's_bonds_changed": {"broken": {"Hf–O": 1, "La–O": 8}, "made": {"Hf–O": 1, "La–O": 6}}, "neighbours_Å": "O 2.27, O 2.38, O 2.44, O 2.45, La 3.34", "guest's_Bader_charge_e": 1.01, "cell's_moment_μB": 1.0, "guest's_Hirshfeld_moment_μB": 0.34, "highest_filled_level": {"over_the_film's_valence_edge_eV": 0.2, "share_on_the_guest": 0.33}, "lowest_empty_level": {"over_the_film's_valence_edge_eV": 0.94, "share_on_the_guest": 0.36}, "atoms_within_3.6_Å_of_the_guest_xyz": "O 0.51 2.00 -0.95; O -1.82 0.13 -1.52; O -1.74 1.40 0.99; O 1.10 0.60 2.11; O -1.96 -1.74 0.83; O 2.73 0.15 -0.32; Hf -3.01 -0.17 0.03; Hf 2.85 -0.31 1.67; La 0.70 2.92 1.43; La 0.66 -3.09 -1.08; Hf 2.50 1.88 -1.48; La -0.86 1.60 -3.07"}, "cell 2": {"from_its_crystal_eV": 2.64, "charge_correction_in_that_eV": 0.17, "film's_bonds_changed": {"broken": {"Hf–O": 1, "La–O": 14}, "made": {"Hf–O": 1, "La–O": 11}}, "neighbours_Å": "O 2.23, O 2.26, O 2.49", "guest's_Bader_charge_e": 0.96, "cell's_moment_μB": 1.0, "guest's_Hirshfeld_moment_μB": 0.28, "highest_filled_level": {"over_the_film's_valence_edge_eV": 0.72, "share_on_the_guest": 0.32}, "lowest_empty_level": {"over_the_film's_valence_edge_eV": 1.54, "share_on_the_guest": 0.3}, "atoms_within_3.6_Å_of_the_guest_xyz": "O 0.81 0.89 1.88; O -1.98 -1.07 -0.13; O 1.01 1.55 -1.67; O 2.63 -0.56 -0.35; O -2.12 1.94 -0.79; O 1.27 -2.46 1.39; O -0.99 -1.49 2.59; O 1.34 -1.79 -2.30; Hf 0.89 -0.81 2.99; Hf 2.40 0.11 -2.25; O -1.29 0.24 -3.03; Hf 1.86 -2.72 -0.53; Hf -0.92 2.20 -2.38; Hf -2.83 -0.75 1.80; La -1.08 -2.21 -2.60; O -0.13 -3.49 -0.83"}}}, "+3": {"mean_from_its_crystal_eV": {"r²SCAN": 3.15, "r²SCAN+rVV10": 2.77, "PBEsol": 2.79}, "mean_from_the_free_atom_eV": {"r²SCAN": 1.07, "r²SCAN+rVV10": 0.42, "PBEsol": 0.4, "HSE06": 0.85, "DD-PBE0": 0.82}, "r²SCAN_lowest_sites": {"cell 1": {"from_its_crystal_eV": 3.08, "charge_correction_in_that_eV": 0.57, "film's_bonds_changed": {"broken": {"Hf–O": 1, "La–O": 8}, "made": {"Hf–O": 1, "La–O": 8}}, "neighbours_Å": "O 2.10, O 2.19, O 2.27, O 2.27, O 2.38", "guest's_Bader_charge_e": 1.49, "cell's_moment_μB": 0, "lowest_empty_level": {"over_the_film's_valence_edge_eV": 2.65, "share_on_the_guest": 0.3}, "atoms_within_3.6_Å_of_the_guest_xyz": "O 1.20 -1.67 0.43; O 0.57 1.84 -1.04; O -1.65 -0.13 -1.55; O -1.72 1.19 0.87; O 1.23 0.60 1.95; O -1.99 -2.00 0.67; Hf -3.00 -0.39 -0.08; O 3.01 0.06 -0.56; Hf 2.79 -0.58 1.40; La 0.80 2.86 1.36; La 0.27 -3.10 -1.20; Hf 2.57 1.76 -1.60; La -0.83 1.44 -3.17"}, "cell 2": {"from_its_crystal_eV": 3.23, "charge_correction_in_that_eV": 0.57, "film's_bonds_changed": {"broken": {"Hf–O": 1, "La–O": 7}, "made": {"Hf–O": 3, "La–O": 8}}, "neighbours_Å": "O 2.16, O 2.19, O 2.21, O 2.30, O 2.31", "guest's_Bader_charge_e": 1.5, "cell's_moment_μB": 0, "lowest_empty_level": {"over_the_film's_valence_edge_eV": 2.23, "share_on_the_guest": 0.32}, "atoms_within_3.6_Å_of_the_guest_xyz": "O -1.79 -0.44 -1.11; O 1.15 1.77 -0.60; O 1.15 -1.68 -0.85; O -0.23 -1.76 1.47; O -0.66 1.25 1.82; La -2.94 0.46 1.06; O -2.19 2.16 -0.77; La 2.41 -0.07 -2.11; Hf 0.58 -3.26 0.38; La 0.62 -0.24 3.27; O 0.50 0.75 -3.33; O 2.75 -0.66 2.20"}}}}, "doubts": ["Some of these results are doubtful; see the notes after them."], "notes_on_the_results": {"doubts": ["At charge +3 in cell 2, the film ends 0.08 eV lower in r²SCAN once the guest is taken out again, and that gain isn't counted."]}, "run_times": ["the guest's starting places, by geometry alone, 2 runs: 8 to 13 s each on 4 vCPUs (AMD EPYC 9755).", "relaxations with a learned potential, and not DFT, 16 runs (111 atoms): 5 to 17 s each on one shared H100.", "relaxations at each charge, in r²SCAN at the searches' cutoff, in our DFT code, 2 runs (111 atoms): 113 to 125 s each on one H100.", "relaxations at each charge, in r²SCAN at the searches' cutoff, in our DFT code, 9 runs (111 atoms): 282 to 1,648 s each on 4 vCPUs (AMD EPYC 9755).", "single points in r²SCAN, then r²SCAN+rVV10, then PBEsol, with the search for lower states, in our DFT code, 10 runs (110 to 111 atoms): 277 to 670 s each on 8 vCPUs (AMD EPYC 9755, Intel Xeon).", "single points in HSE06, then DD-PBE0, with the search for lower states, in our DFT code, 10 runs (110 to 111 atoms): 18 to 54 s each on one H100.", "relaxations of the film with the guest taken out, in r²SCAN at the searches' cutoff, in our DFT code, 3 runs (110 atoms): 441 to 1,981 s each on 4 vCPUs (AMD EPYC 9755).", "single points in r²SCAN, with the search for lower states, in our DFT code, 3 runs (110 atoms): 272 to 737 s each on 8 vCPUs (AMD EPYC 9755).", "the free atom in r²SCAN, in our DFT code (1 atoms): 1,729 s on 8 vCPUs (Intel Xeon).", "the free atom in r²SCAN+rVV10, in our DFT code (1 atoms): 663 s on 8 vCPUs (AMD EPYC).", "the free atom in PBEsol, in our DFT code (1 atoms): 1,357 s on 8 vCPUs (Intel Xeon).", "the free atom in HSE06, in our DFT code (1 atoms): 475 s on 8 vCPUs (Intel Xeon).", "the free atom in DD-PBE0, in our DFT code (1 atoms): 341 s on 8 vCPUs (AMD EPYC).", "the guest's own crystal, relaxed in r²SCAN, in our DFT code (2 atoms): 27 s on 8 vCPUs (AMD EPYC).", "the guest's own crystal, relaxed in r²SCAN+rVV10, in our DFT code (2 atoms): 35 s on 8 vCPUs (Intel Xeon).", "the guest's own crystal, relaxed in PBEsol, in our DFT code (2 atoms): 21 s on 8 vCPUs (Intel Xeon)."]}